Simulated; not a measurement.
{"material": "amorphous SiO₂/largely crystalline HfO₂ with an oxide layer of Mg, at 10.9×10¹⁴ cations/cm²", "family": "thinner and thicker dipole layers between amorphous silica and largely crystalline hafnia", "design": {"dopant": "Mg", "codopant": null, "share": 50, "cations": 12}, "added_cations_1e14_per_cm2": {"Mg": 10.88}, "method": "Learned potentials made this structure. NEP89 quenched the two films, and PET-MAD relaxed them, and then, with every mass set to 25 u, melted the middle of the stack at 5000 K, held it at 3200 K for 4.5 ps, cooled it to 1400 K in 9 ps and then to 100 K, and relaxed it. r²SCAN at 500 eV (PAW, Γ point, dipole correction) then relaxed it for up to 12 steps, towards 0.12 eV/Å. Atoms tagged 0 stayed where the potentials put them, and those tagged 2 moved as one body. The undoped stacks' and crystalline oxides' values were calculated beforehand in the DFT code, with the same PAW files. A threshold shift is the vacuum step of a blank, which is the same stack with a layer of HfO₂, less this stack's. The blank's layer has as many cations as this one. What HSE06 adds to the blank is taken from a blank with eight. No cell was tested for whether bonds still join the silica to the hafnia.", "check_against_measurements": "At this dose the method failed its check. With La, Al and Y, mean shifts from the blank were 0.37 V off, where predicting no shift gives 0.29, though the three came out in the measured order. From the stack with no layer, which wasn't the check's zero, they were 0.20 V off. The measured values were interpolated or scaled from other doses, and the other elements and quantities are unchecked at this one. Measured with Mg alone, in other stacks: −0.2 V (Ritzenthaler et al., ICICDT 2015) and −0.5 V (Sato et al., VLSI Symposium 2008), both at unknown doses.", "limits": "There is no silicon channel, gate metal or fixed charge, and the layer was put at the interface by hand. The potentials have no explicit long-range electrostatics. PET-MAD's energies favour large dipoles more than r²SCAN's do, so it probably exaggerates differences between layers. The slab's free faces can set its gap. The melt's height is fixed by an assumed volume for each oxide, which the added thickness mostly repeats.", "note": "This is one small glass. Its step scatters from glass to glass by 0.6 to 1.2 V, depending on the layer, so only the mean of many is a prediction. A state's shares are as the DFT code divides it among the atoms, and another division would give other shares.", "zero_of_the_shifts": "The blank only adds HfO₂ to HfO₂, which should shift nothing, yet its vacuum step lies 0.41 ± 0.05 V from that of the stack with no layer, for an unknown cause. So the zero of these shifts is unsure by about that much, and those from the blank were mostly more negative than the measured ones.", "threshold_shift_of_all_cells_V": {"mean": -0.498, "standard_error": 0.091, "cells": 128, "mean_from_the_stack_with_no_layer": -0.088}, "r2SCAN": {"vacuum_step_hafnia_less_silica_eV": -1.467, "slab_gap_eV": 3.911, "highest_filled_state_shares": {"O": 0.94, "Si": 0.04, "Hf": 0.0, "Mg": 0.01}, "lowest_empty_state_shares": {"O": 0.47, "Si": 0.01, "Hf": 0.49, "Mg": 0.03}, "threshold_shift_V": -0.22, "largest_force_left_eV_per_angstrom": 0.087, "dopants": {"Mg": {"effective_coordination_number": 4.13, "oxygen_bond_angstrom": 2.021, "share_of_its_oxygens_on_Si": 0.61, "share_of_its_oxygens_on_Hf": 0.47}}, "Si_O_Si_bridges": 37, "oxygens_on_one_Si": 22, "O_O_bonds": 0}, "structure_from_the_learned_potentials": {"cell_angstrom": [10.5, 10.5, 29.0], "elements": "O O O O O Si O Si O O O O Si O Si O Si O Si O O O O Si O Si Si Si O Si O O O Si O Si Si O Si Si O O Si O O Si O Si O O O O O O O Si Si O O O O Si O O O O O O Si O O Si O Hf O O O O Hf Hf O O Hf O O Hf O O Hf O Hf O O O O O Hf O Hf O O O O O O O Hf O O O Hf Hf Hf O O Hf O Hf Hf O O O Hf Hf Hf O O O O O O Hf Hf Hf O O Hf O O O O O O Hf Mg O O Mg Mg Mg Mg Mg Mg O O O Mg Mg O O O O Mg Mg O Mg O O", "tags": "000101110101011001100000000101101110000000101101110011000101111110111101122221211211221121212222121122221221211221121212221111222112111211111212111111111111111111111111", "positions_angstrom": [[1.98, 3.914, 8.063], [7.871, 2.614, 8.181], [5.545, 5.747, 6.685], [5.495, 8.435, 10.604], [4.013, 0.08, 6.105], [4.27, 0.934, 14.738], [4.758, 3.429, 11.15], [3.06, 8.802, 13.749], [9.98, 6.447, 5.303], [1.119, 2.967, 15.916], [4.756, 4.007, 8.453], [7.403, 7.208, 12.331], [0.583, 4.335, 8.793], [7.562, 9.596, 9.66], [3.894, 8.307, 10.996], [0.914, 9.46, 9.043], [7.845, 2.907, 6.566], [5.105, 0.925, 16.123], [2.046, 0.004, 9.675], [8.814, 4.104, 6.045], [8.344, 1.584, 5.731], [6.611, 7.559, 8.362], [1.002, 4.284, 5.65], [5.262, 9.753, 6.721], [1.362, 9.98, 6.529], [8.335, 0.04, 6.253], [10.143, 5.045, 6.144], [1.236, 1.47, 15.192], [5.351, 8.254, 6.098], [8.804, 3.763, 13.24], [9.326, 9.57, 11.904], [2.798, 0.661, 8.357], [2.778, 1.644, 14.55], [8.208, 10.343, 10.98], [6.168, 5.463, 10.475], [9.176, 7.733, 5.942], [5.084, 4.227, 6.883], [10.095, 8.07, 7.239], [2.203, 3.553, 6.475], [0.196, 9.522, 7.594], [6.27, 3.27, 6.315], [4.989, 9.603, 8.308], [6.598, 5.81, 12.079], [9.394, 0.018, 7.508], [8.927, 1.194, 10.396], [5.738, 3.943, 9.959], [2.123, 1.965, 6.17], [0.712, 4.876, 11.859], [0.103, 8.146, 17.721], [2.199, 4.384, 12.379], [6.756, 10.362, 6.592], [8.835, 9.25, 5.324], [1.763, 9.494, 13.24], [4.253, 8.628, 12.61], [10.26, 2.956, 8.966], [2.582, 0.539, 6.757], [6.294, 7.138, 6.815], [6.991, 9.287, 14.695], [7.734, 7.048, 6.134], [5.153, 5.808, 12.835], [7.21, 3.092, 10.329], [8.506, 5.232, 18.174], [8.143, 2.277, 13.476], [3.158, 9.573, 10.397], [1.415, 0.945, 10.771], [10.331, 5.324, 7.746], [4.037, 9.763, 14.763], [0.805, 5.043, 10.223], [8.705, 2.529, 9.534], [6.949, 0.173, 11.955], [3.7, 4.014, 6.067], [6.181, 8.86, 9.211], [1.358, 5.658, 16.263], [1.682, 7.376, 22.169], [5.18, 0.693, 23.697], [10.432, 1.007, 21.87], [5.179, 3.5, 23.634], [8.773, 10.133, 19.282], [8.683, 2.126, 22.164], [5.301, 6.535, 18.011], [8.659, 2.397, 20.016], [1.68, 0.694, 23.692], [3.285, 3.655, 19.572], [6.97, 7.965, 17.639], [5.183, 8.753, 23.643], [5.183, 7.377, 22.173], [10.46, 1.734, 18.255], [4.145, 4.84, 18.058], [3.433, 10.042, 23.268], [4.971, 1.712, 13.523], [10.434, 10.044, 23.266], [3.442, 7.464, 18.156], [3.431, 1.008, 21.876], [8.682, 5.941, 23.694], [5.177, 5.94, 23.696], [6.936, 8.785, 21.691], [10.353, 3.452, 19.49], [10.432, 6.26, 21.874], [9.074, 8.251, 16.449], [5.18, 7.218, 16.069], [1.68, 5.94, 23.69], [3.431, 6.26, 21.874], [1.678, 3.5, 23.629], [6.931, 6.261, 21.881], [9.385, 4.53, 14.485], [3.425, 3.53, 21.679], [10.429, 4.789, 23.259], [5.348, 7.546, 19.868], [10.431, 8.78, 21.688], [6.615, 10.288, 17.793], [10.37, 8.757, 19.638], [3.428, 4.79, 23.26], [5.18, 2.126, 22.167], [1.402, 0.377, 16.35], [2.809, 7.356, 14.399], [6.933, 10.043, 23.272], [5.022, 2.534, 19.942], [1.68, 2.125, 22.161], [5.787, 9.213, 16.167], [1.685, 8.751, 23.638], [8.68, 3.502, 23.633], [10.427, 3.531, 21.676], [2.671, 4.165, 16.563], [5.15, 1.131, 18.329], [1.807, 0.929, 18.198], [1.612, 4.579, 18.72], [6.93, 3.534, 21.681], [6.932, 1.011, 21.883], [8.683, 8.752, 23.646], [9.826, 7.865, 14.728], [3.277, 2.408, 17.877], [6.93, 4.791, 23.265], [8.508, 1.16, 18.006], [3.429, 8.905, 19.536], [9.415, 5.254, 19.52], [8.686, 0.694, 23.694], [6.969, 8.993, 19.516], [3.564, 10.262, 18.014], [1.583, 7.532, 20.024], [8.912, 6.215, 16.956], [8.622, 7.762, 20.069], [3.44, 8.784, 21.686], [5.232, 10.16, 19.858], [8.683, 7.38, 22.174], [9.338, 7.662, 12.74], [6.911, 5.19, 18.556], [6.827, 2.252, 18.06], [0.58, 0.187, 12.314], [6.497, 2.121, 12.299], [6.903, 3.427, 19.666], [3.517, 3.176, 13.276], [0.959, 6.686, 14.47], [6.311, 8.905, 12.683], [1.557, 10.026, 19.582], [3.756, 4.35, 14.987], [9.992, 3.766, 12.072], [10.159, 4.48, 16.141], [4.372, 6.182, 14.571], [0.128, 1.146, 14.086], [0.3, 6.273, 12.597], [7.483, 4.557, 12.62], [8.894, 10.434, 16.375], [3.746, 5.259, 11.428], [8.713, 0.65, 14.479], [3.246, 6.917, 10.738], [1.558, 6.617, 18.147], [9.111, 3.756, 17.643], [1.746, 2.358, 20.024]]}, "structure_after_r2SCAN": {"cell_angstrom": [10.5, 10.5, 29.0], "elements": "O O O O O Si O Si O O O O Si O Si O Si O Si O O O O Si O Si Si Si O Si O O O Si O Si Si O Si Si O O Si O O Si O Si O O O O O O O Si Si O O O O Si O O O O O O Si O O Si O Hf O O O O Hf Hf O O Hf O O Hf O O Hf O Hf O O O O O Hf O Hf O O O O O O O Hf O O O Hf Hf Hf O O Hf O Hf Hf O O O Hf Hf Hf O O O O O O Hf Hf Hf O O Hf O O O O O O Hf Mg O O Mg Mg Mg Mg Mg Mg O O O Mg Mg O O O O Mg Mg O Mg O O", "tags": "000101110101011001100000000101101110000000101101110011000101111110111101122221211211221121212222121122221221211221121212221111222112111211111212111111111111111111111111", "positions_angstrom": [[1.98, 3.914, 8.063], [7.871, 2.614, 8.181], [5.545, 5.747, 6.685], [5.388, 8.422, 10.589], [4.013, 0.08, 6.105], [3.802, 0.851, 14.512], [4.68, 3.422, 11.099], [2.675, 8.69, 13.529], [9.98, 6.447, 5.303], [0.667, 2.937, 15.654], [4.756, 4.007, 8.453], [7.187, 7.291, 12.186], [0.583, 4.335, 8.793], [7.402, 9.705, 9.659], [3.763, 8.268, 10.88], [0.914, 9.46, 9.043], [7.845, 2.907, 6.566], [4.562, 0.886, 15.919], [2.019, 0.04, 9.653], [8.814, 4.104, 6.045], [8.344, 1.584, 5.731], [6.611, 7.559, 8.362], [1.002, 4.284, 5.65], [5.262, 9.753, 6.721], [1.362, 9.98, 6.529], [8.335, 0.04, 6.253], [10.143, 5.045, 6.144], [0.791, 1.459, 14.918], [5.351, 8.254, 6.098], [8.554, 3.886, 13.01], [9.212, 9.553, 11.735], [2.798, 0.661, 8.357], [2.34, 1.586, 14.296], [8.072, 10.396, 10.967], [6.0, 5.522, 10.354], [9.176, 7.733, 5.942], [5.084, 4.227, 6.883], [10.095, 8.07, 7.239], [2.203, 3.553, 6.475], [0.196, 9.522, 7.594], [6.27, 3.27, 6.315], [4.989, 9.603, 8.308], [6.353, 5.916, 11.945], [9.394, 0.018, 7.508], [8.824, 1.252, 10.441], [5.674, 3.966, 9.918], [2.123, 1.965, 6.17], [0.491, 4.904, 11.728], [-0.635, 8.192, 17.427], [1.946, 4.378, 12.277], [6.756, 10.362, 6.592], [8.835, 9.25, 5.324], [1.443, 9.426, 12.948], [3.992, 8.503, 12.524], [10.26, 2.956, 8.966], [2.582, 0.539, 6.757], [6.294, 7.138, 6.815], [6.555, 8.927, 14.724], [7.734, 7.048, 6.134], [4.896, 5.869, 12.671], [7.13, 3.149, 10.29], [7.852, 5.35, 17.795], [7.822, 2.462, 13.32], [3.126, 9.622, 10.38], [1.386, 1.036, 10.695], [10.331, 5.324, 7.746], [3.567, 9.688, 14.581], [0.792, 5.127, 10.148], [8.678, 2.593, 9.555], [6.903, 0.177, 12.092], [3.7, 4.014, 6.067], [6.116, 8.837, 9.212], [0.829, 5.642, 16.053], [0.961, 7.471, 21.892], [4.459, 0.788, 23.42], [9.711, 1.101, 21.594], [4.458, 3.595, 23.358], [8.127, 10.225, 19.017], [7.962, 2.221, 21.887], [4.619, 6.563, 17.86], [7.977, 2.529, 19.728], [0.959, 0.788, 23.415], [2.597, 3.668, 19.327], [6.146, 7.99, 17.563], [4.462, 8.848, 23.366], [4.462, 7.472, 21.896], [9.788, 1.836, 17.921], [3.528, 4.834, 17.87], [2.712, 10.136, 22.991], [4.588, 1.603, 13.33], [9.712, 10.138, 22.99], [2.743, 7.485, 17.91], [2.71, 1.102, 21.6], [7.961, 6.035, 23.417], [4.456, 6.034, 23.42], [6.215, 8.88, 21.415], [9.668, 3.539, 19.188], [9.71, 6.354, 21.598], [8.45, 8.314, 15.986], [4.547, 7.157, 15.912], [0.959, 6.034, 23.413], [2.71, 6.355, 21.597], [0.957, 3.595, 23.352], [6.21, 6.356, 21.604], [9.294, 4.661, 14.171], [2.704, 3.624, 21.402], [9.708, 4.884, 22.982], [4.584, 7.608, 19.688], [9.71, 8.875, 21.412], [6.037, 10.334, 17.562], [9.657, 8.801, 19.332], [2.707, 4.885, 22.984], [4.459, 2.22, 21.891], [0.811, 0.351, 16.064], [2.365, 7.252, 14.155], [6.212, 10.138, 22.996], [4.344, 2.58, 19.694], [0.959, 2.22, 21.884], [5.181, 9.135, 16.048], [0.964, 8.846, 23.361], [7.959, 3.596, 23.356], [9.706, 3.626, 21.399], [2.182, 4.184, 16.338], [4.503, 1.161, 18.087], [1.127, 0.98, 17.913], [0.973, 4.592, 18.444], [6.209, 3.629, 21.405], [6.211, 1.106, 21.606], [7.962, 8.847, 23.369], [9.452, 7.914, 14.436], [2.647, 2.422, 17.622], [6.209, 4.885, 22.989], [7.841, 1.207, 17.677], [2.715, 8.943, 19.261], [8.905, 5.432, 19.044], [7.965, 0.789, 23.417], [6.304, 9.086, 19.296], [2.895, 10.304, 17.765], [0.879, 7.602, 19.75], [8.101, 6.356, 16.55], [7.913, 7.829, 19.81], [2.719, 8.878, 21.41], [4.555, 10.228, 19.596], [7.962, 7.474, 21.897], [9.142, 7.697, 12.454], [6.296, 5.252, 18.309], [6.159, 2.303, 17.796], [0.36, 0.209, 12.07], [6.157, 2.16, 12.191], [6.217, 3.499, 19.371], [3.174, 3.112, 13.126], [0.495, 6.6, 14.309], [6.059, 8.867, 12.656], [0.835, 10.082, 19.269], [3.334, 4.301, 14.804], [9.698, 3.834, 11.779], [9.716, 4.372, 15.923], [3.963, 6.119, 14.357], [-0.24, 1.182, 13.735], [0.05, 6.311, 12.38], [7.254, 4.717, 12.505], [8.294, 10.585, 16.001], [3.506, 5.237, 11.249], [8.368, 0.767, 14.108], [3.135, 6.902, 10.476], [0.856, 6.634, 17.908], [8.432, 3.852, 17.29], [1.033, 2.402, 19.749]]}, "run_times": ["melt and quench of 2 cells with the learned potential PET-MAD, 64 runs (168 atoms): 2,048 to 5,435 s each on 4 vCPUs (AMD EPYC, Intel Xeon).", "r²SCAN relaxation, 128 runs (168 atoms): 111 to 1,016 s each on 16 vCPUs (AMD EPYC, Intel Xeon).", "HSE06 single point, 4 runs (168 atoms): 385 to 671 s each on 16 vCPUs (AMD EPYC, Intel Xeon)."]}